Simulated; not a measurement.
{"title": "On amorphous AlOF, Ga(CH₃)₃ hands one CH₃ to one Al atom, and leaves with one of the surface's halogen atoms", "sort": "barrier of a ligand exchange", "process": "A model of a step in thermal atomic layer etching. Materials and reagents are varied systematically, so this pair needn't be a known or workable etch.", "equation": "F* + Ga(CH₃)₃ → CH₃* + GaF(CH₃)₂", "notation": "A star marks what is bound to the surface. Each gas is the one written molecule, though some would condense or form dimers, as those of Al and Ga do strongly.", "surface": "amorphous AlOF. The reacting atom is one of the top Al atoms, chosen for its bonds to F. It starts with 4 F and 2 O as neighbours, of which 1 F is terminal. Only paths that hand the ligand to that atom were searched. A deeper search found a form 0.21 eV lower in r²SCAN+rVV10, from which no path was sought.", "series": [{"series": "On fluorides and fluorinated surfaces, Ga(CH₃)₃ hands one CH₃ to a metal atom, and leaves with one of the surface's halogen atoms", "what_changes": "the surface", "here": "amorphous AlOF"}, {"series": "On amorphous AlOF, a reagent hands one CH₃ to one Al atom, and leaves with one of the surface's halogen atoms", "what_changes": "the reagent", "here": "Ga(CH₃)₃"}, {"series": "On amorphous AlOF, M(CH₃)₃ hands one CH₃ to one Al atom, and leaves with one of the surface's halogen atoms", "what_changes": "the central atom M", "here": "Ga"}, {"series": "On amorphous AlOF, GaL₃ hands one L to one Al atom, and leaves with one of the surface's halogen atoms", "what_changes": "the ligand L", "here": "CH₃"}], "method": {"slab": "The slab is the lowest of 16 melts that were quenched within about 25 ps by the learned potential PET-MAD with D3(BJ). Both its sides were relaxed in r²SCAN+rVV10 before its lowest atoms were held. For this record DFT relaxed all but the 50 held atoms of the slab's 108 (Al₃₆O₃₆F₃₆), in a periodic cell of 11.80 by 11.80 Å at 90° (1.39 nm²) that is 27.5 Å high.", "dft": "Plane-wave PAW DFT, with a cutoff of 570 eV (around which the plane waves fade out), the Γ point alone, Gaussian smearing of 0.02 eV and a dipole correction. Each gas is one molecule in a box, at the same cutoff. Structures were converged on r²SCAN+rVV10's own forces, to 0.03 eV/Å unless a doubt says otherwise, by our optimiser, in which a learned potential only chooses the next point. Each energy is then a single point with a search for lower electronic states, magnetic ones included. The values in HSE06-D3(BJ), rev-vdW-DF2, RPBE and ωB97M-V are such single points on r²SCAN+rVV10's structures, and not those methods' own minima or saddles. RPBE has no dispersion term, so can put a state that dispersion binds, as it does a large adsorbed molecule, far too high.", "search": "Paths were searched with the potential PET-MAD (PET-MAD-S 1.6, learned from r²SCAN without spin), with D3(BJ) added. From 45 choices of reacting atoms it relaxed 256 poses with the bonds half made, tried to climb from 48 of them to saddles, and drove the bonds from 20 other starts, and found 39 paths, repeats included. The choices were of these sorts: Ga goes to a terminal F of the same Al atom; Ga goes to a bridging F of the same Al atom; Ga goes to a terminal F that isn't bonded to that Al atom; Ga goes to a bridging F that isn't bonded to that Al atom. 4 of the lowest paths were then tried in DFT. The record gives one that runs downhill from the gas if there is one, and otherwise the lowest, preferring those without side reactions. Each saddle has a negative curvature in DFT, and was followed down on both sides. A lower path, or another reaction altogether, may exist. Any barrier between the gas and the path's start wasn't searched for in DFT. Where a path's products lie above its saddle, it was ranked mostly by their energy in the potential. The potential also searched for deeper bound states, from about 30 starts in which the ligand had already passed. DFT relaxed the adsorbed complex from a given start, which was adapted from a like gas's structure on this face.", "zero_point_terms": "They are harmonic, from the vibrations of 15 atoms at and around the reacting bonds, with all the others held. None is given for a value whose free molecule isn't wholly among those atoms.", "warnings": "The optimiser's points go through the program's interface for dynamics, which can warn of a trajectory's energy whenever the search jumps to an unrelated structure. A real change of electronic state at a given structure shows against its single point, and is then listed as a doubt."}, "known_errors": ["This sort missed our check against the temperatures at which chlorosilanes begin to exchange Cl for F on fluoride powders, which tests only an order. Over 14 cases, the path's highest point over the free reagent in r²SCAN+rVV10 put 16 of 22 like pairs (73%) in the measured order, where the mark was 75% and chance gives 50%. No other reagent or sort of surface was tested. Si(CH₃)₄, which doesn't react, lay above SiCl₄ on 5 of the 5 fluorides that have both values, where the mark was 5 of 6. No single step's measured barrier was found.", "A search with twice the effort and another seed led DFT to a highest saddle or a product over 0.1 eV lower in 8 of 28 repeated cases (by up to 1.19 eV), and to another sort of outcome in 3. On bare oxides alone, it found a lower one in 4 of 7. A finer k-mesh changed 14 cases' energies by 0.003 eV on average (0.4% of their mean size), and by at most 0.01.", "Molecules and crystals passed our check of the changes between like cases, against measured or tabulated enthalpies, which include the vibrations that these energies lack. r²SCAN+rVV10's mean errors, with their shares of the enthalpies' mean size, were 0.17 eV (5%) for 19 sublimations of halides, 0.10 eV (9%) for 13 gaseous dimers and adducts, 0.31 eV (33%) for 9 gas reactions that each exchange two to four F for Cl (half of it from InF₃ alone) and 0.33 eV (35%) for 4 reactions that form gaseous acetylacetonates. In the first two groups its values mostly lie above the enthalpies. On r²SCAN+rVV10's structures the four shares were 4, 8, 50 and 52% in HSE06-D3(BJ); 11, 10, 39 and 46% in rev-vdW-DF2; 43, 42, 41 and 53% in RPBE; 4, 5, 35 and 24% in ωB97M-V.", "Energies are electronic ones, extrapolated to no smearing, with no zero-point, thermal or entropy terms and no spin–orbit coupling. They hold for this slab and coverage, and the slab's size wasn't varied for this case."], "doubts": ["An amorphous surface has many unlike sites, and this is one site of one small model.", "Some of these results are doubtful; see the notes after them."], "reacting_bonds": {"site_and_mechanism": "Ga goes to a bridging F of the same Al atom", "bonds_to_form": ["C110–Al1", "Ga109–F57"], "bonds_to_break": ["Ga109–C110"], "bonds_free_to_break_or_stay": ["F57–Al1"]}, "outcome": "One saddle was found on the path. This path's largest rise is from the adsorbed complex to the products apart. Off this path, a larger rise is the leaving molecule's desorption (with any later settling of the surface), after the exchange, from the most strongly bound state that a separate search found.", "values": [{"quantity": "barrier", "definition": "The energy of the saddle less that of the adsorbed complex. The path itself starts 0.58 eV above the latter, and no barrier between those two was calculated.", "eV": {"r²SCAN+rVV10": 1.04, "HSE06-D3(BJ)": 1.03, "rev-vdW-DF2": 1.03, "RPBE": 1.06, "ωB97M-V": 0.98}, "agreement": "The slab's 4 methods with dispersion span 0.06 eV, or 6% of r²SCAN+rVV10's value.", "zero_point_term_to_add_eV": {"r²SCAN+rVV10": 0.01}}, {"quantity": "saddle's energy from the gas", "definition": "The energy of the saddle less that of the reactants apart. It's negative where the saddle lies below the gas's level.", "eV": {"r²SCAN+rVV10": -0.09, "HSE06-D3(BJ)": -0.08, "rev-vdW-DF2": 0.11, "RPBE": 1.09, "ωB97M-V": -0.03}, "agreement": "The slab's 4 methods with dispersion disagree on the sign, and span 0.20 eV. RPBE, without dispersion, has the opposite sign to r²SCAN+rVV10."}, {"quantity": "reverse barrier", "definition": "The energy of the saddle less that of the path's end.", "eV": {"r²SCAN+rVV10": 0.15, "HSE06-D3(BJ)": 0.15, "rev-vdW-DF2": 0.17, "RPBE": 0.09, "ωB97M-V": 0.18}, "agreement": "The slab's 4 methods with dispersion span 0.03 eV, or 20% of r²SCAN+rVV10's value.", "zero_point_term_to_add_eV": {"r²SCAN+rVV10": -0.01}}, {"quantity": "largest rise", "definition": "Each method's own largest rise from one state to a later one, between the reactants and the products, among the path's states that it calculated. In r²SCAN+rVV10 it's from the adsorbed complex to the products apart.", "eV": {"r²SCAN+rVV10": 2.04, "HSE06-D3(BJ)": 1.96, "rev-vdW-DF2": 1.75, "RPBE": 1.09, "ωB97M-V": 1.91}, "agreement": "The slab's 4 methods with dispersion span 0.29 eV, or 14% of r²SCAN+rVV10's value."}, {"quantity": "adsorption energy", "definition": "The energy of the adsorbed complex less that of the reactants apart. It's negative where the gas binds. That state is a chemically bound adduct, with Ga109–F71 formed. Only places near the reacting sites were searched.", "eV": {"r²SCAN+rVV10": -1.12, "HSE06-D3(BJ)": -1.1, "rev-vdW-DF2": -0.92, "RPBE": 0.03, "ωB97M-V": -1.02}, "agreement": "The slab's 4 methods with dispersion agree on the sign, and span 0.20 eV, or 18% of r²SCAN+rVV10's value."}, {"quantity": "reaction energy", "definition": "The energy of the products apart less that of the reactants apart. It's negative where the step releases energy. The surface after was relaxed from this path's end, and may not be in its lowest form.", "eV": {"r²SCAN+rVV10": 0.92, "HSE06-D3(BJ)": 0.85, "rev-vdW-DF2": 0.83, "RPBE": 0.89, "ωB97M-V": 0.89}, "agreement": "The slab's 4 methods with dispersion agree on the sign, and span 0.09 eV, or 10% of r²SCAN+rVV10's value. RPBE, without dispersion, has the same sign as r²SCAN+rVV10."}, {"quantity": "reaction energy before anything leaves", "definition": "The energy of the path's end less that of the reactants apart.", "eV": {"r²SCAN+rVV10": -0.24, "HSE06-D3(BJ)": -0.22, "rev-vdW-DF2": -0.06, "RPBE": 1.0, "ωB97M-V": -0.21}, "agreement": "The slab's 4 methods with dispersion agree on the sign, and span 0.18 eV, or 75% of r²SCAN+rVV10's value. RPBE, without dispersion, has the opposite sign to r²SCAN+rVV10."}, {"quantity": "desorption energy of what leaves", "definition": "The energy of the products apart less that of the path's end. It includes the surface's relaxation afterwards, and no barrier to it was searched for.", "eV": {"r²SCAN+rVV10": 1.16, "HSE06-D3(BJ)": 1.08, "rev-vdW-DF2": 0.88, "RPBE": -0.11, "ωB97M-V": 1.1}, "agreement": "The slab's 4 methods with dispersion agree on the sign, and span 0.28 eV, or 24% of r²SCAN+rVV10's value. RPBE, without dispersion, has the opposite sign to r²SCAN+rVV10."}, {"quantity": "reaction energy once the surface has settled", "definition": "The same equation's energy, with the surface after in the lowest form that a separate search found for the ligand on that atom. It was relaxed by DFT, at a cutoff of 570 eV throughout, and no path to it was calculated. This record's doubts don't cover that form. It counts from the lower form of the starting surface, and not from the path's own. Any moves count from a rebuilt surface, 0.21 eV below the prepared one in r²SCAN+rVV10, in which the Al atom has 4 F and 2 O as neighbours. An O and an F have also traded sites about 5 Å from that atom, which gives 0.05 eV of that gain.", "eV": {"r²SCAN+rVV10": 0.73, "rev-vdW-DF2": 0.64, "RPBE": 0.78, "HSE06-D3(BJ)": 0.67, "ωB97M-V": 0.7}, "agreement": "The slab's 4 methods with dispersion agree on the sign, and span 0.09 eV, or 12% of r²SCAN+rVV10's value. RPBE, without dispersion, has the same sign as r²SCAN+rVV10."}, {"quantity": "energy of the deepest bound state that a separate search found", "definition": "From the reactants apart. The potential proposed it, and DFT relaxed it. The way into it wasn't calculated. In it the exchange is done, and the molecule that is to leave is still adsorbed. It has the bonds Al3–C110 1.98, Al35–F57 1.71, F37–Ga109 2.22, F56–Ga109 2.24, F57–Ga109 2.18, Ga109–C114 1.92 and Ga109–C118 1.92 Å.", "eV": {"r²SCAN+rVV10": -1.62, "HSE06-D3(BJ)": -1.5, "rev-vdW-DF2": -1.52, "RPBE": -0.73, "ωB97M-V": -1.62}, "agreement": "The slab's 4 methods with dispersion agree on the sign, and span 0.12 eV, or 7% of r²SCAN+rVV10's value. RPBE, without dispersion, has the same sign as r²SCAN+rVV10."}, {"quantity": "rise from that state", "definition": "The energy of the leaving gas and the surface after the step, less that state's. It is the leaving molecule's desorption (with any later settling of the surface), after the exchange, from the most strongly bound state that a separate search found. It matters only if the molecule reaches that state. The other values count from the path's own states.", "eV": {"r²SCAN+rVV10": 2.54, "HSE06-D3(BJ)": 2.36, "rev-vdW-DF2": 2.34, "RPBE": 1.62, "ωB97M-V": 2.51}, "agreement": "The slab's 4 methods with dispersion span 0.20 eV, or 8% of r²SCAN+rVV10's value."}], "rate_constants": {"about": "log₁₀ of rates in s⁻¹ over one saddle at one site, by harmonic transition-state theory. Each takes its method's energies, and r²SCAN+rVV10's quantum vibrations of the atoms that the zero-point terms cover, with those under 50 cm⁻¹ raised to that. The spread is that of the methods with dispersion. It isn't the whole error, since tunnelling, other paths, anharmonic motion and the other atoms' entropy are left out. None is given where a barrier is too low for the theory, or from a molecule that the method binds by under 3kT. They haven't been checked against measurements, and aren't rates of growth or etching.", "tables": [{"of": "From the adsorbed complex over the saddle. The molecule can desorb instead, so this doesn't rank gases by how readily they react. The products lie above this saddle, so the whole step can be far slower.", "rates": [{"celsius": 150, "log10_per_second": {"r²SCAN+rVV10": -0.6, "HSE06-D3(BJ)": -0.5, "rev-vdW-DF2": -0.5, "RPBE": null, "ωB97M-V": 0.0}, "spread_in_decades": 0.6}, {"celsius": 250, "log10_per_second": {"r²SCAN+rVV10": 1.7, "HSE06-D3(BJ)": 1.8, "rev-vdW-DF2": 1.8, "RPBE": null, "ωB97M-V": 2.2}, "spread_in_decades": 0.5}, {"celsius": 350, "log10_per_second": {"r²SCAN+rVV10": 3.3, "HSE06-D3(BJ)": 3.4, "rev-vdW-DF2": 3.4, "RPBE": null, "ωB97M-V": 3.8}, "spread_in_decades": 0.5}]}, {"of": "Backwards from the path's end over the saddle. The molecule can desorb instead, so this doesn't rank gases by how readily they react.", "rates": [{"celsius": 150, "log10_per_second": {"r²SCAN+rVV10": 11.0, "HSE06-D3(BJ)": 11.1, "rev-vdW-DF2": 10.9, "RPBE": null, "ωB97M-V": 10.8}, "spread_in_decades": 0.3}, {"celsius": 250, "log10_per_second": {"r²SCAN+rVV10": 11.4, "HSE06-D3(BJ)": 11.4, "rev-vdW-DF2": 11.3, "RPBE": null, "ωB97M-V": 11.2}, "spread_in_decades": 0.2}, {"celsius": 350, "log10_per_second": {"r²SCAN+rVV10": 11.7, "HSE06-D3(BJ)": 11.7, "rev-vdW-DF2": 11.5, "RPBE": null, "ωB97M-V": 11.5}, "spread_in_decades": 0.2}]}]}, "notes": ["Once the gas had left, the ligand moved to another atom, from Al1 to Al3.", "The potential also found a route to the products apart with no saddle, whose top it puts at +0.8 eV, so the gas may be able to leave without crossing this one."], "states": {"about": "All of these are r²SCAN+rVV10's, unless a key names another method. An atom's number is its place in the cell, and a bonded neighbour is any atom within about 1.3 times the sum of the covalent radii, which at a saddle can be a mere contact. Energies count from the surface before the step, with any arriving gas far away. An imaginary wavenumber is from DFT's curvature along a direction that the optimiser's model gave, so its size is a lower limit. Stiff vibrations are the harmonic ones above 1300 cm⁻¹, of the atoms around the reacting bonds alone. A slab's gap and edges are those of the whole thin slab at its k-points, surface states and underside included, so they aren't the material's own. Where a molecule has no bound empty level, its LUMO is a state of its box. The dipole is the whole cell's, and is positive where its positive end is on top.", "in_order": [{"state": "the surface before the step", "is": "a minimum", "lengths_Å": {"F57–Al1": 2.08}, "bonded_neighbours_Å": {"Al1": "F51 1.69, F59 1.93, F38 1.98, F57 2.08, O92 1.82, O83 1.91", "F57": "Al3 1.75, Al1 2.08"}, "bader_charges_e": {"Al1": 2.63, "F57": -0.89}, "gap_eV": {"r²SCAN+rVV10": 4.65, "HSE06-D3(BJ)": 5.74}, "band_edges_from_the_vacuum_eV": {"r²SCAN+rVV10": {"highest_filled": -7.95, "lowest_empty": -3.31}, "HSE06-D3(BJ)": {"highest_filled": -8.81, "lowest_empty": -3.07}}, "dipole_e_Å": -0.02}, {"state": "the arriving gas", "is": "a molecule of GaC₃H₉", "lengths_Å": {"Ga109–C110": 1.96}, "stiff_vibrations_per_cm": [1449, 1453, 3021, 3087, 3118], "bonded_neighbours_Å": {"Ga109": "C110 1.96, C118 1.96, C114 1.96", "C110": "H111 1.09, H112 1.09, H113 1.09, Ga109 1.96"}, "bader_charges_e": {"Ga109": 1.31, "C110": -0.41}, "homo_lumo_gap_eV": {"r²SCAN+rVV10": 5.43, "HSE06-D3(BJ)": 6.16}}, {"state": "the adsorbed complex", "is": "a minimum off the path, the lowest that was found with the gas whole, which may lie at another site", "energy_eV": -1.12, "lengths_Å": {"Ga109–C110": 1.94, "C114–Al17": 2.1, "Ga109–F71": 2.11}, "stiff_vibrations_per_cm": [1443, 1448, 3027, 3117, 3118], "bonded_neighbours_Å": {"Al17": "O104 1.83, O81 1.88, O86 1.90, O91 1.92, C114 2.10", "F71": "Al34 1.74, Ga109 2.11", "Ga109": "C118 1.93, C110 1.94, C114 2.31, F71 2.11", "C110": "H112 1.09, H113 1.09, H111 1.09, Ga109 1.94", "C114": "H115 1.09, H116 1.09, H117 1.09, Al17 2.10, Ga109 2.31"}, "bader_charges_e": {"Al17": 2.56, "F71": -0.86, "Ga109": 1.41, "C110": -0.41, "C114": -0.74, "sum over the atoms from the gas": 0.08}, "gap_eV": {"r²SCAN+rVV10": 4.66, "HSE06-D3(BJ)": 5.48}, "dipole_e_Å": 0.7, "other_bonds_since_the_reactants": "Al17–C114 and F71–Ga109 formed"}, {"state": "the path's start", "is": "a minimum", "energy_eV": -0.55, "lengths_Å": {"C110–Al1": 4.21, "Ga109–F57": 2.37, "Ga109–C110": 1.96, "F57–Al1": 2.35}}, {"state": "the saddle", "is": "a saddle", "energy_eV": -0.09, "lengths_Å": {"C110–Al1": 2.21, "Ga109–F57": 2.14, "Ga109–C110": 2.12, "F57–Al1": 3.29}, "angles_deg": {"Ga109–C110–Al1": 135, "F57–Al1–C110": 53, "C110–Ga109–F57": 76, "Al1–F57–Ga109": 93}, "imaginary_wavenumber_per_cm": 236, "stiff_vibrations_per_cm": [1339, 1437, 3078, 3246, 3294], "bonded_neighbours_Å": {"Al1": "F51 1.81, F59 2.00, F38 2.07, O83 1.86, O92 1.89, C110 2.21", "F57": "Al3 1.74, Ga109 2.14", "Ga109": "C118 1.95, C114 1.95, C110 2.12, F57 2.14", "C110": "H111 1.08, H112 1.08, H113 1.08, Ga109 2.12, Al1 2.21"}, "bader_charges_e": {"Al1": 2.59, "F57": -0.88, "Ga109": 1.4, "C110": -0.73}, "gap_eV": {"r²SCAN+rVV10": 4.27, "HSE06-D3(BJ)": 5.08}, "dipole_e_Å": 0.4, "other_bonds_since_the_reactants": "Al30–F51 formed"}, {"state": "the path's end", "is": "a minimum", "energy_eV": -0.24, "lengths_Å": {"C110–Al1": 2.02, "Ga109–F57": 1.97, "Ga109–C110": 2.54, "F57–Al1": 3.26}, "stiff_vibrations_per_cm": [1483, 1493, 2951, 3074, 3097], "bonded_neighbours_Å": {"Al1": "F51 1.86, F38 2.05, F59 2.07, O83 1.89, O92 1.92, C110 2.02", "F57": "Al3 1.77, Ga109 1.97", "Ga109": "C114 1.93, C118 1.93, F57 1.97", "C110": "H113 1.09, H111 1.09, H112 1.10, Al1 2.02"}, "bader_charges_e": {"Al1": 2.58, "F57": -0.86, "Ga109": 1.44, "C110": -0.62}, "gap_eV": {"r²SCAN+rVV10": 4.64, "HSE06-D3(BJ)": 5.72}, "dipole_e_Å": 0.77, "other_bonds_since_the_reactants": "Al30–F51 formed"}, {"state": "the surface after the step", "is": "a minimum", "lengths_Å": {"C110–Al1": 2.86}, "stiff_vibrations_per_cm": [1428, 1471, 2974, 3035, 3077], "bonded_neighbours_Å": {"Al1": "F51 1.69, F59 1.94, F38 1.96, O92 1.80, O83 1.83", "C110": "H112 1.10, H111 1.10, H113 1.10, Al3 1.97"}, "bader_charges_e": {"Al1": 2.62, "C110": -0.72}, "gap_eV": {"r²SCAN+rVV10": 4.69, "HSE06-D3(BJ)": 5.77}, "band_edges_from_the_vacuum_eV": {"r²SCAN+rVV10": {"highest_filled": -7.86, "lowest_empty": -3.18}, "HSE06-D3(BJ)": {"highest_filled": -8.71, "lowest_empty": -2.93}}, "dipole_e_Å": 0.05, "other_bonds_since_the_reactants": "Al3–C110 formed"}, {"state": "the leaving gas", "is": "a molecule of GaC₂H₆F", "lengths_Å": {"Ga109–F57": 1.77}, "bonded_neighbours_Å": {"F57": "Ga109 1.77", "Ga109": "F57 1.77, C118 1.94, C114 1.94"}, "bader_charges_e": {"F57": -0.76, "Ga109": 1.49}, "homo_lumo_gap_eV": {"r²SCAN+rVV10": 5.87, "HSE06-D3(BJ)": 6.65}}]}, "structures": {"about": "Positions in Å of the reacting groups and the atoms that hold them, with the vacuum along +z. The minima and saddles are r²SCAN+rVV10's. The slab is periodic in its plane, so two bonded atoms may be printed a cell apart.", "the path's start": "Al1 8.34 4.36 13.19; Al3 8.20 7.30 13.67; F38 10.24 4.68 13.19; F51 8.60 2.88 13.96; F57 8.74 6.07 14.76; F59 6.61 4.76 13.95; O83 7.48 3.70 11.69; O92 8.26 5.95 12.33; Ga109 9.89 5.84 16.82; C110 8.82 4.31 17.37; H111 7.79 4.60 17.62; H112 8.78 3.52 16.61; H113 9.25 3.86 18.27; C114 11.61 5.58 15.87; H115 11.66 6.31 15.06; H116 12.46 5.79 16.52; H117 11.71 4.57 15.47; C118 9.48 7.67 17.43; H119 8.41 7.88 17.36; H120 9.77 7.77 18.48; H121 10.02 8.43 16.87", "the saddle": "Al1 8.26 4.21 13.30; Al3 8.29 7.39 13.67; F38 10.30 4.54 13.14; F51 8.53 2.45 13.61; F57 9.55 6.87 14.75; F59 6.40 4.66 13.87; O83 7.45 3.71 11.69; O92 8.29 5.93 12.50; Ga109 9.77 5.87 16.62; C110 8.63 4.50 15.46; H111 7.92 5.30 15.40; H112 9.59 4.51 14.95; H113 8.30 3.58 15.91; C114 11.69 5.54 16.55; H115 12.22 6.47 16.36; H116 12.05 5.13 17.50; H117 11.94 4.83 15.76; C118 8.69 7.00 17.78; H119 7.63 6.75 17.73; H120 9.02 6.93 18.82; H121 8.82 8.04 17.47", "the path's end": "Al1 8.30 4.22 13.33; Al3 8.27 7.37 13.63; F38 10.31 4.56 13.19; F51 8.55 2.39 13.59; F57 9.63 6.88 14.65; F59 6.35 4.67 13.88; O83 7.46 3.71 11.71; O92 8.29 5.93 12.47; Ga109 9.99 6.19 16.46; C110 8.51 4.46 15.33; H111 8.05 5.38 15.71; H112 9.59 4.38 15.53; H113 8.05 3.65 15.88; C114 11.81 5.56 16.35; H115 12.48 6.41 16.22; H116 12.09 5.03 17.26; H117 11.93 4.88 15.51; C118 8.81 7.22 17.59; H119 7.77 6.93 17.46; H120 9.08 7.11 18.64; H121 8.91 8.27 17.31", "the deeper bound state": "Al1 8.31 4.28 13.13; Al3 8.20 7.34 13.74; Al35 6.29 -2.70 14.65; F37 6.49 -0.71 14.69; F38 10.20 4.56 13.21; F51 8.47 2.75 13.95; F56 7.42 1.22 15.82; F57 5.93 -2.52 16.31; F59 6.62 4.68 13.96; O83 7.49 3.67 11.64; O92 8.25 5.91 12.37; Ga109 6.50 -0.51 16.90; C110 9.09 6.35 15.19; H111 8.73 6.78 16.13; H112 10.18 6.47 15.20; H113 8.92 5.26 15.32; C114 4.75 0.24 17.18; H115 3.99 -0.45 16.82; H116 4.58 0.42 18.24; H117 4.67 1.18 16.64; C118 8.23 -1.07 17.52; H119 8.83 -1.38 16.67; H120 8.74 -0.26 18.04; H121 8.13 -1.93 18.19"}, "notes_on_the_results": {"doubts": ["The path's start lies 0.58 eV above the adsorbed complex. No path up to it was converged, so a higher saddle may lie there.", "The barrier counts from a state in which one of the gas's ligands is also bonded to another metal atom than the reacting one, and so includes its release from there.", "In the adsorbed complex, from which the barrier counts, the gas is bonded to Al17 and F71 and not to the reacting site. In r²SCAN+rVV10 0.58 eV of that value is its move from there to the path's start.", "This path leaves the surface 0.40 eV above its lowest form, so its reaction energy, and any rise to its products, overstate what the exchange has to cost from this start."]}, "run_times": ["search for a molecule's low forms with the learned potential OrbMol-v2, 2 runs (10 to 13 atoms): 24 to 27 s each on 8 vCPUs (AMD EPYC).", "search for the step's paths with the learned potential PET-MAD and D3(BJ) (121 atoms): 10,482 s on 16 vCPUs (AMD EPYC).", "r²SCAN+rVV10 relaxation, with the learned potential PET-MAD choosing the steps, 23 runs (108 to 121 atoms): 36 to 246 s each on 16 vCPUs (AMD EPYC, AMD EPYC 9755, Intel Xeon, Intel Xeon 6975P-C).", "r²SCAN+rVV10 single point, with a search for lower electronic states, 26 runs (108 to 121 atoms): 50 to 314 s each on 16 vCPUs (AMD EPYC, AMD EPYC 9755, Intel Xeon).", "r²SCAN+rVV10 relaxation of a molecule in the DFT code, with the learned potential PET-MAD choosing the steps, 3 runs (10 to 13 atoms): 33 to 38 s each on 8 vCPUs (AMD EPYC, Intel Xeon).", "r²SCAN+rVV10 single point of a molecule in the DFT code, with a search for lower electronic states, 5 runs (10 to 13 atoms): 36 to 49 s each on 8 vCPUs (AMD EPYC, Intel Xeon).", "r²SCAN+rVV10 search for saddles and their ends in the DFT code, with the learned potential PET-MAD choosing the steps (121 atoms): 2,245 s on 16 vCPUs (Intel Xeon).", "rev-vdW-DF2 single point of a molecule in the DFT code, with a search for lower electronic states, 4 runs (10 to 13 atoms): 23 to 47 s each on 8 vCPUs (AMD EPYC, Intel Xeon).", "RPBE single point of a molecule in the DFT code, with a search for lower electronic states, 4 runs (10 to 13 atoms): 13 to 22 s each on 8 vCPUs (AMD EPYC).", "HSE06-D3(BJ) single point of a molecule in the DFT code, with a search for lower electronic states, 3 runs (10 to 13 atoms): 41 to 50 s each on 8 vCPUs (AMD EPYC, Intel Xeon).", "ωB97M-V single point of a molecule in the DFT code, with a search for lower electronic states, 2 runs (10 to 13 atoms): 85 to 146 s each on 8 vCPUs (AMD EPYC, Intel Xeon).", "rev-vdW-DF2 single point, with a search for lower electronic states, 5 runs (108 to 121 atoms): 51 to 199 s each on 16 vCPUs (AMD EPYC, AMD EPYC 9755, Intel Xeon).", "RPBE single point, with a search for lower electronic states, 5 runs (108 to 121 atoms): 22 to 75 s each on 16 vCPUs (AMD EPYC, AMD EPYC 9755, Intel Xeon).", "HSE06-D3(BJ) single point, with a search for lower electronic states (108 atoms): 13 s on one H200.", "ωB97M-V single point, with a search for lower electronic states (108 atoms): 27 s on one H200.", "rev-vdW-DF2 single points on 4 structures in the DFT code, with a search for lower electronic states (121 atoms): 425 s on 16 vCPUs (Intel Xeon).", "RPBE single points on 4 structures in the DFT code, with a search for lower electronic states (121 atoms): 175 s on 16 vCPUs (Intel Xeon).", "HSE06-D3(BJ) single points on 4 structures in the DFT code, with a search for lower electronic states (121 atoms): 74 s on one H100.", "ωB97M-V single points on 4 structures in the DFT code, with a search for lower electronic states (121 atoms): 117 s on one H100.", "r²SCAN+rVV10 force constants by finite differences in the DFT code, 6 runs (108 to 121 atoms): 322 to 2,769 s each on 16 vCPUs (AMD EPYC, AMD EPYC 9755, Intel Xeon).", "r²SCAN+rVV10 force constants by finite differences in the DFT code, 2 runs (10 to 13 atoms): 113 to 294 s each on 8 vCPUs (AMD EPYC).", "search for bound states with the learned potential PET-MAD and D3(BJ), 2 runs (121 atoms): 495 to 629 s each on 16 vCPUs (AMD EPYC, AMD EPYC 9755).", "HSE06-D3(BJ) single point, with a search for lower electronic states, 4 runs (108 to 121 atoms): 13 to 17 s each on one H100.", "ωB97M-V single point, with a search for lower electronic states, 4 runs (108 to 121 atoms): 28 to 32 s each on one H100.", "search for low forms with the learned potential PET-MAD and D3(BJ), 5 runs (104 to 111 atoms): 877 to 4,035 s each on 16 vCPUs (AMD EPYC, Intel Xeon).", "search for low forms with the learned potential PET-MAD and D3(BJ) (108 atoms): 3,454 s on 32 vCPUs (AMD EPYC).", "r²SCAN+rVV10 relaxation of a molecule in the DFT code, with the learned potential OrbMol-v2 choosing the steps, 2 runs (10 to 13 atoms): 18 to 20 s each on 16 vCPUs (AMD EPYC).", "HSE06-D3(BJ) single point of a molecule in the DFT code, with a search for lower electronic states (13 atoms): 14 s on one H200.", "ωB97M-V single point of a molecule in the DFT code, with a search for lower electronic states, 2 runs (10 to 13 atoms): 19 to 20 s each on one H200.", "a run of the DFT code that needed more memory (10 atoms): 65 s on 8 vCPUs (AMD EPYC)."]}